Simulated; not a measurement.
{"material": "amorphous B₂Sr₂O₅ on GaN", "family": "amorphous insulators on GaN and silicon carbide", "design": {"channel": "GaN", "host": "Sr", "guest": "B", "share": 0.5, "nitrogen": 0}, "what": "one cell of amorphous B₂Sr₂O₅", "formula": "Sr26B26O65", "method": "Quenched from the melt with the learned potential PET-MAD, which also gave the vibrations, and relaxed with its cell in r²SCAN (our DFT code). The gap with vibrations is from one snapshot, so its difference from the gap at rest is noisy. A gap is at Γ. It passes over one filled level for every 20 anions, and up to as many empty ones that are spread over fewer than ten atoms. The optical permittivity is from r²SCAN in VASP.", "check_against_measurements": {"summary": "Barriers for holes were compared with 18 photoemission values from three groups, mostly of simple oxides on GaN. A change of insulator within one group's values was 0.63 eV off, against 1.03 eV for predicting no change, but among the metal oxides alone it was hardly better than predicting no change. Barriers for electrons failed the same check (1.6 eV off, no better than no change), and oxynitrides, the interface's own dipole and the other properties are unchecked.", "properties": {"barrier for holes": {"bar": "missed, with an error in a change of 0.63 eV, where 0.5 was allowed and predicting no change gives 1.03", "least_change_taken_as_resolved": "0.65 eV"}}, "failed": {"barrier for electrons": "an error in a change of 1.63 eV, against a bar of 0.50 and 1.60 for predicting no change"}}, "known_limit": "Against 12 measured cases on GaN and SiC, ten of this method's conduction edges were within about 0.8 eV, as often high as low. MgO's was about 3 eV too low, and that of an oxide of Al and Ti 1.5 eV too high. So a change in the barrier for electrons between insulators was no better than predicting none.", "caveats": ["By our own rule, a cell is partly crystallised if its cations' strongest Bragg peak is over half a perfect crystal's. Glassy ones have 0.15 to 0.4 of it, and some lie between.", "The hybrid's gaps of these glasses can miss those of real films by about 2 eV either way. Silica's is 9.9 eV against a measured 8.9 (Afanas'ev and Stesmans, 2000), and MgO's barriers on GaN are 2.3 eV for holes and 0.1 for electrons, against a measured 1.2 and 2.8 (Supardan and colleagues, 2019)."], "quench_ps": 14.4, "partly_crystallised": false, "density_g_cm3": 3.422, "optical_permittivity_zz": 2.599, "gap_ev": {"r2scan": 3.945, "hse06": 4.993, "dielectric_dependent_pbe0": 6.991, "dielectric_dependent_pbe0_with_vibrations": 6.769}, "cations": {"B": {"anions_around": 2.962, "median_bond_angstrom": 1.377}, "Sr": {"anions_around": 6.769, "median_bond_angstrom": 2.572}}, "largest_force_left_ev_angstrom": 0.054, "structure_from_learned_potential": {"lattice_angstrom": [[12.147, 0.0, 0.0], [0.0, 12.147, 0.0], [0.0, 0.0, 12.147]], "sites_fractional": [["B", 0.3648, 0.6554, 0.1646], ["O", 0.6952, 0.8124, 0.8439], ["B", 0.6503, 0.0221, 0.4547], ["O", 0.2185, 0.1892, 0.1435], ["O", 0.8441, 0.8139, 0.1385], ["O", 0.6287, 0.7818, 0.336], ["O", 0.7625, 0.0864, 0.815], ["B", 0.1531, 0.2814, 0.1544], ["O", 0.9662, 0.0696, 0.669], ["B", 0.4133, 0.993, 0.9778], ["O", 0.8, 0.8243, 0.674], ["Sr", 0.5085, 0.9172, 0.2411], ["O", 0.0933, 0.8878, 0.9488], ["O", 0.518, 0.3135, 0.7376], ["Sr", 0.3483, 0.4852, 0.7934], ["O", 0.0192, 0.4752, 0.8576], ["O", 0.8007, 0.464, 0.2416], ["O", 0.9199, 0.5707, 0.3592], ["O", 0.7078, 0.366, 0.5608], ["O", 0.9647, 0.3229, 0.7424], ["O", 0.6992, 0.3134, 0.8155], ["O", 0.0693, 0.6726, 0.5591], ["O", 0.2132, 0.3774, 0.6851], ["O", 0.9359, 0.504, 0.6781], ["O", 0.9555, 0.0971, 0.8649], ["B", 0.5244, 0.6918, 0.7132], ["Sr", 0.8247, 0.2212, 0.6446], ["O", 0.2801, 0.3918, 0.9477], ["B", 0.8962, 0.5275, 0.258], ["B", 0.2193, 0.2719, 0.6467], ["Sr", 0.1361, 0.5145, 0.0369], ["Sr", 0.2085, 0.9878, 0.1008], ["Sr", 0.6296, 0.9464, 0.7169], ["O", 0.7125, 0.1782, 0.1803], ["Sr", 0.8842, 0.9474, 0.5267], ["O", 0.4809, 0.0709, 0.6189], ["B", 0.6044, 0.1788, 0.2121], ["Sr", 0.8512, 0.6274, 0.0048], ["O", 0.2297, 0.641, 0.7792], ["O", 0.827, 0.2237, 0.9406], ["Sr", 0.8294, 0.0072, 0.217], ["B", 0.1377, 0.9008, 0.8462], ["B", 0.771, 0.3217, 0.9071], ["O", 0.0993, 0.988, 0.7823], ["Sr", 0.0354, 0.6624, 0.7701], ["O", 0.4544, 0.7061, 0.1774], ["O", 0.2144, 0.8342, 0.8016], ["O", 0.0787, 0.3117, 0.0734], ["Sr", 0.5324, 0.7817, 0.9689], ["O", 0.117, 0.8034, 0.1205], ["B", 0.972, 0.434, 0.7628], ["O", 0.3472, 0.0369, 0.4758], ["O", 0.1624, 0.0007, 0.2957], ["B", 0.5828, 0.2888, 0.825], ["B", 0.7165, 0.8312, 0.3772], ["B", 0.0018, 0.049, 0.7705], ["Sr", 0.0579, 0.3952, 0.5435], ["B", 0.6649, 0.4637, 0.5122], ["B", 0.7335, 0.807, 0.1163], ["O", 0.4992, 0.9817, 0.8999], ["O", 0.1744, 0.5343, 0.4517], ["Sr", 0.9913, 0.7477, 0.2626], ["B", 0.8462, 0.1313, 0.8685], ["B", 0.4487, 0.0374, 0.5166], ["O", 0.5377, 0.0098, 0.4406], ["O", 0.9196, 0.1884, 0.2831], ["Sr", 0.7218, 0.5077, 0.7461], ["O", 0.7018, 0.0883, 0.5271], ["O", 0.9597, 0.5479, 0.1648], ["O", 0.9748, 0.9424, 0.3293], ["O", 0.4074, 0.9243, 0.0669], ["O", 0.1988, 0.2476, 0.5377], ["O", 0.5242, 0.1206, 0.1621], ["O", 0.2811, 0.5946, 0.1635], ["O", 0.3573, 0.729, 0.8996], ["O", 0.5344, 0.5996, 0.7622], ["Sr", 0.2493, 0.1746, 0.353], ["Sr", 0.1253, 0.286, 0.8711], ["O", 0.6709, 0.9043, 0.1126], ["Sr", 0.3888, 0.2675, 0.0572], ["Sr", 0.8908, 0.3261, 0.1189], ["Sr", 0.7603, 0.3129, 0.3613], ["O", 0.686, 0.562, 0.5605], ["O", 0.4084, 0.3025, 0.3857], ["Sr", 0.1723, 0.0442, 0.5879], ["Sr", 0.8552, 0.6477, 0.5395], ["O", 0.5464, 0.2387, 0.9173], ["O", 0.168, 0.3459, 0.2472], ["O", 0.9289, 0.2534, 0.4685], ["O", 0.8272, 0.6734, 0.7997], ["O", 0.7889, 0.417, 0.9558], ["O", 0.6072, 0.4503, 0.4169], ["O", 0.2329, 0.1855, 0.7208], ["O", 0.5143, 0.7842, 0.6689], ["O", 0.0442, 0.1042, 0.4132], ["B", 0.9633, 0.185, 0.3859], ["B", 0.0847, 0.7888, 0.0169], ["O", 0.7147, 0.9568, 0.3825], ["O", 0.0709, 0.8741, 0.5469], ["Sr", 0.5318, 0.2642, 0.5397], ["O", 0.5767, 0.2432, 0.3069], ["B", 0.2724, 0.7301, 0.8313], ["O", 0.156, 0.7361, 0.4186], ["B", 0.0628, 0.0095, 0.3395], ["B", 0.4821, 0.3146, 0.3013], ["Sr", 0.6452, 0.0778, 0.9997], ["B", 0.0984, 0.778, 0.5116], ["O", 0.8133, 0.7909, 0.4117], ["O", 0.686, 0.7055, 0.0949], ["O", 0.3377, 0.0766, 0.9648], ["O", 0.0429, 0.6966, 0.9701], ["B", 0.1388, 0.6323, 0.4709], ["Sr", 0.6326, 0.5929, 0.2661], ["O", 0.4662, 0.3827, 0.2152], ["Sr", 0.3007, 0.4614, 0.3195], ["B", 0.7743, 0.772, 0.7741], ["Sr", 0.4071, 0.1376, 0.7915]]}, "structure_after_r2scan": {"lattice_angstrom": [[12.25, 0.258, -0.025], [0.258, 11.869, 0.096], [-0.025, 0.096, 12.018]], "sites_fractional": [["B", 0.3591, 0.6671, 0.0752], ["O", 0.684, 0.7892, 0.8274], ["B", 0.6565, 0.0198, 0.4562], ["O", 0.2105, 0.1724, 0.1486], ["O", 0.8521, 0.811, 0.1383], ["O", 0.6414, 0.7735, 0.3292], ["O", 0.7594, 0.0788, 0.818], ["B", 0.163, 0.2782, 0.1367], ["O", 0.9661, 0.0647, 0.6695], ["B", 0.4137, 0.9975, 0.9803], ["O", 0.793, 0.8264, 0.6645], ["Sr", 0.5226, 0.9245, 0.2481], ["O", 0.089, 0.8989, 0.9669], ["O", 0.51, 0.3318, 0.7387], ["Sr", 0.3381, 0.4647, 0.7807], ["O", 0.014, 0.4769, 0.8584], ["O", 0.7996, 0.4685, 0.2365], ["O", 0.9275, 0.5391, 0.3706], ["O", 0.7011, 0.3762, 0.5655], ["O", 0.9384, 0.322, 0.7655], ["O", 0.6901, 0.3153, 0.8167], ["O", 0.097, 0.6504, 0.5605], ["O", 0.1955, 0.3794, 0.6716], ["O", 0.9463, 0.499, 0.6696], ["O", 0.9511, 0.0882, 0.8672], ["B", 0.496, 0.7085, 0.7215], ["Sr", 0.8229, 0.2252, 0.6457], ["O", 0.2796, 0.3503, 0.9217], ["B", 0.8989, 0.5168, 0.2618], ["B", 0.2027, 0.2712, 0.634], ["Sr", 0.1371, 0.5037, 0.0276], ["Sr", 0.2194, 0.9712, 0.1204], ["Sr", 0.6248, 0.952, 0.7155], ["O", 0.7153, 0.1833, 0.1838], ["Sr", 0.8881, 0.9461, 0.5242], ["O", 0.4836, 0.0898, 0.6219], ["B", 0.6104, 0.1849, 0.2205], ["Sr", 0.8602, 0.6216, 0.001], ["O", 0.2337, 0.6229, 0.8512], ["O", 0.8177, 0.2167, 0.9446], ["Sr", 0.8401, 0.008, 0.2117], ["B", 0.1365, 0.9, 0.8652], ["B", 0.7644, 0.3205, 0.907], ["O", 0.1005, 0.9783, 0.7856], ["Sr", 0.0452, 0.6577, 0.7701], ["O", 0.4549, 0.68, 0.1303], ["O", 0.2154, 0.8211, 0.8357], ["O", 0.074, 0.3024, 0.0687], ["Sr", 0.5436, 0.7871, 0.9746], ["O", 0.1128, 0.7967, 0.1336], ["B", 0.9644, 0.4329, 0.7651], ["O", 0.3566, 0.0488, 0.4752], ["O", 0.1718, 0.0029, 0.3204], ["B", 0.5745, 0.2982, 0.8267], ["B", 0.726, 0.824, 0.3712], ["B", 0.0006, 0.0414, 0.7719], ["Sr", 0.0539, 0.4144, 0.515], ["B", 0.6582, 0.4787, 0.5163], ["B", 0.7433, 0.8079, 0.1135], ["O", 0.4981, 0.9892, 0.9001], ["O", 0.2003, 0.5308, 0.4277], ["Sr", 0.9905, 0.7343, 0.27], ["B", 0.8413, 0.1241, 0.8709], ["B", 0.4552, 0.0471, 0.5214], ["O", 0.5452, 0.004, 0.4522], ["O", 0.923, 0.1932, 0.2869], ["Sr", 0.6964, 0.5199, 0.7588], ["O", 0.7088, 0.0866, 0.5259], ["O", 0.9646, 0.5408, 0.1715], ["O", 0.9862, 0.936, 0.325], ["O", 0.4224, 0.9337, 0.0764], ["O", 0.1834, 0.2477, 0.524], ["O", 0.5289, 0.1288, 0.1728], ["O", 0.2823, 0.5972, 0.1058], ["O", 0.3396, 0.7361, 0.9731], ["O", 0.5032, 0.6132, 0.7723], ["Sr", 0.2595, 0.1896, 0.3499], ["Sr", 0.1131, 0.267, 0.8675], ["O", 0.6794, 0.909, 0.1098], ["Sr", 0.3834, 0.2674, 0.0668], ["Sr", 0.8889, 0.3206, 0.1168], ["Sr", 0.7619, 0.3233, 0.3666], ["O", 0.6745, 0.5764, 0.5705], ["O", 0.4106, 0.3235, 0.3751], ["Sr", 0.1735, 0.0368, 0.578], ["Sr", 0.8495, 0.6424, 0.5477], ["O", 0.5379, 0.2479, 0.9196], ["O", 0.2152, 0.3637, 0.1909], ["O", 0.9266, 0.2591, 0.4734], ["O", 0.8371, 0.6683, 0.7857], ["O", 0.7805, 0.4175, 0.9557], ["O", 0.6055, 0.4686, 0.4171], ["O", 0.2195, 0.1811, 0.7085], ["O", 0.4843, 0.8047, 0.6782], ["O", 0.0326, 0.0946, 0.4262], ["B", 0.9607, 0.1851, 0.3935], ["B", 0.0774, 0.7923, 0.0294], ["O", 0.7171, 0.954, 0.3781], ["O", 0.0693, 0.8557, 0.5659], ["Sr", 0.5285, 0.2799, 0.5378], ["O", 0.5838, 0.2476, 0.3186], ["B", 0.2628, 0.7216, 0.8898], ["O", 0.165, 0.7391, 0.4207], ["B", 0.067, 0.0059, 0.3483], ["B", 0.4928, 0.3278, 0.2996], ["Sr", 0.641, 0.0866, 0.0024], ["B", 0.1074, 0.7648, 0.5199], ["O", 0.825, 0.7851, 0.4055], ["O", 0.6975, 0.7072, 0.087], ["O", 0.3265, 0.0716, 0.964], ["O", 0.0367, 0.706, 0.9723], ["B", 0.1629, 0.6266, 0.4626], ["Sr", 0.6186, 0.5858, 0.2374], ["O", 0.4918, 0.3945, 0.2077], ["Sr", 0.3248, 0.5004, 0.2749], ["B", 0.7724, 0.7644, 0.7613], ["Sr", 0.3921, 0.1557, 0.797]]}, "run_times": ["r²SCAN and HSE06 on the channel's crystal in our DFT code (4 atoms): 11 s on 16 vCPUs (Intel Xeon).", "melt, quench and vibrations of the glass with PET-MAD, 6 runs (117 atoms): 2,378 to 2,568 s each on 4 vCPUs (AMD EPYC).", "r²SCAN relaxation of the glass in our DFT code, 6 runs (117 atoms): 240 to 799 s each on 16 vCPUs (AMD EPYC, Intel Xeon).", "levels of the glass in our DFT code, once with HSE06 and twice with dielectric-dependent PBE0, 6 runs (117 atoms): 255 to 711 s each on 16 vCPUs (AMD EPYC, Intel Xeon).", "melt and quench of the insulator on the channel with PET-MAD, 10 runs (294 atoms): 847 to 1,697 s each on 16 vCPUs (AMD EPYC, Intel Xeon).", "r²SCAN relaxation of the stack in our DFT code, 10 runs (384 atoms): 709 to 1,377 s each on 16 vCPUs (Intel Xeon)."]}